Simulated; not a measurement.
{"formula": "C2H6KO6P", "space_group": "P2_1/c", "property": "spin–orbit splittings at the band edges", "method": {"name": "r²SCAN with spin–orbit coupling", "program": "dft", "known_error": "In our tests on 11 semiconductors with no atom heavier than tellurium, r²SCAN's split-off energies were typically 5% under the measured ones (in Carrier and Wei, arXiv:cond-mat/0403409), while its gaps are usually too narrow, and its spin splittings have had only one test against measurement (Sakano et al., arXiv:1205.3005)."}, "notes": ["The bands, and so the gap, were made self-consistent with spin–orbit coupling, with no atom moved.", "The crystal has an inversion, which with time reversal keeps every level twofold, so no band's spins are split.", "Coordinates of k are in the reciprocal axes of the conventional cell.", "The remaining notes are on the crystal's structure and ground state.", "The gap in r²SCAN+rVV10 is typically 20 to 30% too narrow, by our tests."], "caution": "The crystal's structure or ground state is in some doubt; see the notes after the results.", "structure": {"cell": {"a": 6.935, "b": 5.958, "c": 15.98, "beta": 98.28}, "sites": [["K", "4e", 0.1695, 0.1168, 0.3289], ["H", "4e", 0.0171, 0.2061, 0.1212], ["H", "4e", 0.1516, 0.732, 0.0521], ["H", "4e", 0.2005, 0.0359, 0.9436], ["H", "4e", 0.304, 0.6471, 0.3937], ["H", "4e", 0.4108, 0.7261, 0.0546], ["H", "4e", 0.4964, 0.7266, 0.7788], ["C", "4e", 0.2892, 0.6716, 0.0864], ["C", "4e", 0.3128, 0.7507, 0.1761], ["P", "4e", 0.288, 0.1352, 0.5836], ["O", "4e", 0.1339, 0.1981, 0.6443], ["O", "4e", 0.1751, 0.6971, 0.7119], ["O", "4e", 0.1784, 0.575, 0.3976], ["O", "4e", 0.2255, 0.213, 0.4948], ["O", "4e", 0.4874, 0.2104, 0.6264], ["O", "4e", 0.4938, 0.7489, 0.2147]], "relaxed_in": "r²SCAN+rVV10", "starting_structure": "a measured one from the Crystallography Open Database"}, "values": {"r²SCAN_gap_without_the_coupling_eV": 5.7, "r²SCAN_gap_with_the_coupling_eV": 5.7, "valence_top_at": "near k = (0.08, 0, −0.5)", "conduction_bottom_at": "near k = (0, 0.42, 0)", "valence_spin_splitting_meV": 0, "valence_spin_splitting_coefficient_α_eV_Å": 0, "conduction_spin_splitting_meV": 0, "conduction_spin_splitting_coefficient_α_eV_Å": 0}, "ground_state": {"method": "r²SCAN+rVV10", "program": "dft", "energy_above_hull_meV_per_atom": 98, "magnetic_order": "none"}, "notes_on_the_results": {"notes": ["Without the coupling, neither edge is a threefold level that lies clear of the other bands, so no split-off energy is given.", "The remaining notes are on the crystal's structure and ground state.", "Its volume ends 5% smaller than in the measured structure from which it began."]}, "run_times": {"this_property": ["r²SCAN single point, 2 runs (64 atoms): 11 s (18 k-points) and 21 s (60 k-points) on 16 vCPUs (AMD EPYC).", "r²SCAN single point with band energies, 3 runs (64 atoms, 18 k-points): from 10 s (bands at 8 k-points) to 21 s (bands at 41 k-points) on 16 vCPUs (AMD EPYC), summing to 46 s.", "r²SCAN+SOC single point with band energies (64 atoms, 18 k-points, with a search for the band edges over many further k-points): 35 s on 16 vCPUs (AMD EPYC).", "Together these used 30 vCPU-minutes."]}}